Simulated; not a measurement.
{"material": "amorphous Sb₁₂Te₇₈S₁₀", "family": "selector and phase-change alloys", "design": {"base": "Te", "second": "S", "second_percent": 10, "third": "Sb", "third_percent": 12, "fourth": null, "fourth_percent": 0}, "nominal_atomic_percent": {"S": 10.0, "Sb": 12.0, "Te": 78.0}, "method": "One cell of this glass. A learned potential (a NEP) made a melt of about 100 atoms at 1400 K. The DFT code then cooled it on r²SCAN+rVV10's own forces, from 1200 to 300 K at 14 K/ps under 0.3 GPa, at Γ, with large-core PAW datasets, a cutoff of 300 eV, a smearing of 0.15 eV, steps of 7 fs and a loose convergence of the electrons. It then relaxed the atoms and the volume at 0 K, with its usual datasets. One cell's values scatter about the glass's. The load was chosen to bring six trial glasses near their measured densities when a learned potential cooled them. So fast a quench leaves more disorder than a real glass has, and the composition may really crystallise or unmix. The DFT code calculated the cells in r²SCAN+rVV10 at Γ, without spin. A cell counts as relaxed if no force is over 0.15 eV/Å. A learned potential proposes how the ions follow a strain or a field, and directions in which it slides are pinned. That can leave one cell's modulus a fifth too high. The moduli are Voigt's averages, an upper bound. Neighbours are counted within 0.4 Å of the sum of their covalent radii but not across four-membered rings, and their means are over the atoms. The mean bond length averages each kind of bond's median. The formation energy is from the elements' crystals, in the same build and at the same cutoff but on their own k-meshes, with no correction. The electrons' responses are plain r²SCAN's. ε∞ and the Born charges are by perturbation theory, on a shifted 2×2×2 mesh. The spectrum is the DFT code's, of independent electrons on a 2×2×2 mesh, with the empty bands raised by HSE06's shift. Tauc's line is fitted where α is 100,000 to 400,000 per cm. The index is at 1550 nm, from that spectrum alone. The index leaves out the defects' absorption, below the Tauc gap or under 0.25 eV in r²SCAN. From that cut up to the foot of the range of Tauc's fit, or to 0.2 eV above the cut if that is higher, ε₂ is capped by a curve of Tauc's form, (1 − cut/E)², which is scaled to meet the spectrum there, so that ε₂ falls to zero with no step. That shape is a choice. The cut, and the share of ε₂ that the cap keeps, are the whole glass's. A nearly gapless cell's index can be a fifth from the others'. In plain r²SCAN this cell's gap is 0.62 eV at Γ, but 0.53 eV on the spectrum's mesh, so a gap at Γ overstates its band gap.", "check_against_measurements": "None of these values has been checked against measurements.", "atoms_in_the_cell": {"S": 10, "Sb": 12, "Te": 78}, "density_g_per_cm3": 5.521, "youngs_modulus_gpa": null, "mean_coordination": 2.36, "mean_bond_length_angstrom": 2.771, "formation_energy_ev_per_atom": 0.061, "static_dielectric_constant": 38.373, "refractive_index": 4.288, "tauc_gap_ev": 0.774, "bulk_modulus_gpa": null, "shear_modulus_gpa": null, "electronic_dielectric_constant": 16.645, "hse06_gap_between_levels_at_gamma_ev": 0.925, "failures": [], "structure_relaxed_by_dft": {"cubic_cell_side_angstrom": 15.226, "positions_angstrom": {"S": [[10.495, 4.082, 4.994], [6.71, 4.449, 14.231], [2.114, 8.278, 14.978], [4.498, 1.63, 11.006], [9.471, 6.071, 0.191], [12.731, 14.38, 2.964], [3.112, 10.36, 4.485], [9.853, 2.815, 10.342], [2.064, 14.728, 12.64], [4.013, 5.65, 0.973]], "Sb": [[12.325, 12.576, 7.083], [9.862, 6.277, 8.56], [5.911, 8.54, 8.125], [3.7, 7.986, 1.699], [7.611, 1.448, 6.646], [2.912, 6.246, 13.939], [7.029, 5.917, 0.958], [4.474, 15.184, 12.985], [9.659, 14.535, 12.025], [8.408, 5.373, 4.978], [7.394, 2.659, 10.669], [9.119, 3.697, 14.348]], "Te": [[10.692, 11.611, 5.022], [6.054, 13.068, 0.134], [4.354, 11.482, 1.616], [2.011, 3.472, 4.366], [7.55, 4.8, 7.697], [5.134, 10.896, 9.459], [13.569, 0.014, 12.516], [1.656, 12.767, 6.858], [1.674, 10.371, 8.218], [5.13, 7.935, 12.709], [12.89, 13.334, 14.451], [10.011, 10.344, 1.032], [14.048, 2.501, 4.64], [8.226, 8.885, 2.655], [7.65, 9.987, 6.525], [2.447, 13.096, 10.906], [2.372, 10.814, 12.465], [13.799, 14.968, 5.231], [7.758, 11.79, 9.164], [0.869, 11.362, 4.282], [4.504, 13.327, 6.1], [7.188, 0.283, 9.209], [15.124, 9.977, 11.438], [10.418, 5.06, 2.53], [14.284, 12.77, 10.755], [6.271, 10.627, 3.586], [3.322, 0.52, 5.264], [13.38, 2.166, 1.966], [3.749, 4.702, 9.264], [0.418, 4.477, 14.539], [1.389, 14.449, 2.356], [14.275, 5.514, 9.613], [7.474, 6.383, 11.911], [10.436, 1.23, 6.539], [4.595, 4.456, 5.321], [1.007, 7.171, 11.649], [11.187, 10.705, 8.967], [13.478, 8.866, 14.374], [5.215, 7.017, 4.482], [12.612, 7.929, 1.654], [10.539, 14.322, 8.319], [7.644, 12.569, 11.94], [9.204, 2.596, 1.973], [12.598, 4.059, 7.905], [13.041, 8.021, 9.279], [11.734, 11.857, 11.472], [0.364, 10.43, 1.518], [7.707, 1.197, 13.131], [6.228, 8.545, 15.213], [1.392, 12.658, 0.21], [6.774, 3.275, 3.554], [3.876, 1.97, 14.812], [8.582, 14.334, 3.248], [13.058, 4.437, 13.306], [0.887, 3.294, 12.003], [9.498, 9.91, 13.611], [3.122, 7.353, 9.821], [3.67, 1.33, 7.93], [12.077, 1.996, 14.132], [3.238, 8.748, 6.344], [10.29, 14.259, 14.795], [8.35, 8.332, 10.046], [10.154, 7.904, 6.195], [14.467, 5.907, 2.147], [3.68, 3.578, 12.196], [7.417, 13.917, 5.732], [1.376, 2.779, 8.511], [12.99, 1.817, 9.655], [0.913, 5.516, 5.888], [12.814, 12.006, 3.242], [14.158, 8.455, 6.751], [0.723, 1.497, 0.957], [12.539, 6.433, 5.663], [11.379, 7.954, 12.83], [10.212, 4.866, 11.606], [14.896, 0.444, 8.238], [1.024, 7.33, 3.712], [6.452, 0.052, 1.757]]}}, "notes_on_the_results": {"why_null": "Values of youngs_modulus_gpa, bulk_modulus_gpa and shear_modulus_gpa that aren't known to be sound are left out."}, "run_times": ["melt and quench on a learned NEP in LAMMPS, and an anneal on PET-MAD-S 1.6, of which only 4 hot melts are used here, 6 runs (100 atoms): 1,013 to 1,319 s each on 4 vCPUs (AMD EPYC).", "r²SCAN+rVV10 dynamics in the DFT code, for one of a quench's four stages, 16 runs (100 atoms): 251 to 453 s each on one H100.", "r²SCAN+rVV10 relaxation, 4 runs (100 atoms): 82 to 187 s each on 8 vCPUs (AMD EPYC).", "r²SCAN optical spectrum and HSE06 levels in the DFT code, 4 runs (100 atoms): 116 to 534 s each on 16 vCPUs (AMD EPYC, Intel Xeon).", "r²SCAN+rVV10 elastic constants in the DFT code, with the ions' moves proposed by the learned potential PET-MAD-S 1.6, 4 runs (100 atoms): 186 to 901 s each on 16 vCPUs (AMD EPYC, Intel Xeon).", "r²SCAN response to a field in the DFT code, 4 runs (100 atoms): 24 to 41 s each on one H100.", "r²SCAN+rVV10 force constants in the DFT code, along moves proposed by the learned potential PET-MAD-S 1.6, 4 runs (100 atoms): 125 to 175 s each on 16 vCPUs (AMD EPYC)."]}